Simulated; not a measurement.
{"step": "cod* + O* → cyclo[CH2CH2CHCHCH2CHCHCH]* + OH*", "abbreviations": {"cod": "1,5-cyclooctadiene, C8H12"}, "face": "Rh(111)", "about": "Part of a network of reactions for the thermal atomic layer deposition of Rh on itself. The slab was cut from the crystal at rev-vdW-DF2's lattice (a = 3.811 Å), and is 6.6 Å thick, with its lowest 50% of atoms held. In rev-vdW-DF2's tests of this slab with Cl, CO and an adatom, a finer k-mesh than the energies' moved an energy of adsorption by up to 0.01 eV (0.6%), a wider cell (where the site was the same) by 0.04 eV (2.1%), and more held layers by 0.06 eV (3.0%), where the percentages are of those energies' mean size. The clean slab has no moment in rev-vdW-DF2, but r²SCAN+rVV10 has a magnetic state that is 3 meV an atom lower, which isn't used.", "method": "Plane-wave PAW DFT in our DFT code. rev-vdW-DF2 made the structures and vibrations, from starts that learned potentials proposed, and r²SCAN+rVV10, optB88-vdW and RPBE are single points on those structures. optB88-vdW is close kin to rev-vdW-DF2, so their agreement shows little, and RPBE has no dispersion, so it binds large fragments too weakly. A star marks what is adsorbed. Each fragment is alone in its cell on a clean face, where a film that grows is crowded and rough. Energies are electronic, with no zero-point energy unless they say so. The slab is Rh64, with its lowest 32 atoms held, in a cell of 1.01 nm² by 25 Å, with a dipole correction. Its k-mesh is 2×2 shifted for structures and 3×3 shifted for energies, which are extrapolated from a Gaussian smearing of 0.2 eV. Each energy had a search for lower electronic states. rev-vdW-DF2's also tested for a magnet, and the other methods have spin only where it found one. Wavenumbers are with the slab held still, so by the reduced mass the stretch of a bond to one of its atoms is too low, by up to about half where that atom is much the lighter. Reactants and products are each at their lowest found, and apart, from runs that aren't among those timed here. Atoms count as bonded within 1.22 times the sum of their covalent radii plus 0.1 Å, and hollows of different stacking aren't told apart.", "search": "The learned potential PET-MAD began 18 scans and 40 guesses with the bonds half made, and refined the lowest, which it also tried at 24 other places. Another learned potential climbed from 32 copies of the lowest tops. DFT tried 3 of the lowest paths, and a lower one may exist. Moves between sites and conformers are taken to be faster than the step. One calculator jumped between all these structures, which is the likely cause of any warning on its trajectory's energy.", "known_errors": ["Against 15 barriers of small molecules on Ru, Rh, Ir and NiAl, derived from measurements (three are those of functionals that match molecular beams, one of them RPBE), the mean absolute error was 0.41 eV (46% of the mean size) in rev-vdW-DF2, 0.50 (55%) in r²SCAN+rVV10, 0.35 (39%) in optB88-vdW and 0.16 (18%) in RPBE. On average rev-vdW-DF2 put the 7 from the gas 0.56 eV (77%) too low, the 5 splittings on the surface 0.29 eV (31%) too low and the 3 recombinations 0.28 eV (22%) too high. In rev-vdW-DF2, 29 differences between them of over 0.2 eV (0.87 on average) were 58% off, and 86% had the right sign. So rev-vdW-DF2 missed our pass mark (0.2 eV and 25%, with differences under 50% off and 85% right in sign). RPBE met it. Trends between faces are barely tested. No measured case had a halogen, a precursor or a large ligand, or was on Mo or a silicide.", "A random 162 steps were searched again on PET-MAD alone, about three times as hard and from another seed. In rev-vdW-DF2 its top was over 0.1 eV lower (about 14% of a typical barrier) in 24, and that much higher in 11. Only 10 of the lower ones were converged saddles that lead to the products, and those were at most 0.5 eV lower.", "As a test of the program alone, VASP made r²SCAN+rVV10 single points on the same structures for 1099 steps of smaller fragments without spin. Its barriers differed from our DFT code's by a mean 0.004 eV (0.6% of their mean size), and by at most 0.03."], "outcome": "The top is a saddle that was converged on DFT's forces, with a negative curvature along its mode. DFT relaxations from its two sides gave the structures before and after it. Those could stop at 0.05 eV/Å, so either may be a shelf and no true minimum.", "top_above_the_reactants_eV": {"rev-vdW-DF2": 1.02, "r²SCAN+rVV10": 1.09, "optB88-vdW": 1.12, "RPBE": 1.18, "range": "0.16 eV, 15% of their mean size (0.10 eV without RPBE)"}, "reaction_energy_eV": {"rev-vdW-DF2": -0.34, "r²SCAN+rVV10": -0.41, "optB88-vdW": -0.29, "RPBE": -0.16, "range": "0.25 eV, 83% of their mean size (0.12 eV without RPBE)", "signs": "agree"}, "rates": {"about": "By transition-state theory, at kT/h over the highest in free energy of the top and the two sides, with no tunnelling, diffusion or count of equivalent paths. Where two fragments meet, a constant is per site, and is to be multiplied by both coverages. The adsorbate's atoms vibrate harmonically on a rigid slab, with imaginary modes and those under 50 cm⁻¹ raised to that, which understates the entropy of what is loosely bound.", "°C": [200, 300, 400], "forward": {"rev-vdW-DF2_zero_point_change_to_the_top_eV": -0.16, "rev-vdW-DF2_prefactor_over_the_top_at_300_°C_per_s": "7.1e+12", "log10_rate_constant_per_s": {"rev-vdW-DF2": [3.6, 5.3, 6.5], "r²SCAN+rVV10": [2.9, 4.7, 6.0], "optB88-vdW": [2.6, 4.4, 5.8], "RPBE": [1.9, 3.9, 5.3], "range": [1.7, 1.4, 1.2], "range_without_RPBE": [1.0, 0.9, 0.7]}}, "backward": {"rev-vdW-DF2_zero_point_change_to_the_top_eV": -0.13, "rev-vdW-DF2_prefactor_over_the_top_at_300_°C_per_s": "3.7e+12", "log10_rate_constant_per_s": {"rev-vdW-DF2": [-0.6, 1.7, 3.4], "r²SCAN+rVV10": [-2.0, 0.6, 2.4], "optB88-vdW": [-1.0, 1.4, 3.1], "RPBE": [-0.3, 2.0, 3.5], "range": [1.7, 1.4, 1.1], "range_without_RPBE": [1.4, 1.1, 1.0]}}}, "in_rev-vdW-DF2": {"apart": {"cod*": "C to 1 Rh (×4); H to 1 Rh", "O*": "O to 3 Rh", "cyclo[CH2CH2CHCHCH2CHCHCH]*": "C to 2 Rh; C to 1 Rh (×4)", "OH*": "O to 3 Rh"}, "along_the_path": {"before": {"eV_against_the_top_on_the_structures_mesh": -0.97, "parting_C5–H6_Å": 1.13, "forming_H6–O21_Å": 2.79, "bonded": "C to 1 Rh (×4); O to 3 Rh"}, "top": {"eV_against_the_top_on_the_structures_mesh": 0.0, "parting_C5–H6_Å": 1.42, "forming_H6–O21_Å": 1.44, "bonded": "C to 1 Rh (×5); H to 1 Rh; O to 2 Rh"}, "after": {"eV_against_the_top_on_the_structures_mesh": -1.02, "parting_C5–H6_Å": 2.53, "forming_H6–O21_Å": 0.98, "bonded": "C to 1 Rh (×5); O to 2 Rh"}}, "at_the_top": {"bonds_to_the_slab_Å": {"C1–Rh(s)": [2.14], "C3–Rh(s)": [2.23], "C5–Rh(s)": [2.27], "H6–Rh(s)": [1.86], "C11–Rh(s)": [2.17], "C13–Rh(s)": [2.17], "O21–Rh(s)": [1.99, 2.01]}, "own_bonds_Å": {"C1–C3": 1.44, "C3–C5": 1.48, "C5–C8": 1.52, "C8–C11": 1.52, "C11–C13": 1.42, "C13–C15": 1.51, "C1–C18": 1.52, "C15–C18": 1.52}, "bader_charge_e": -0.71, "bader_charges_e": {"C1": -0.07, "C3": -0.12, "C5": -0.16, "C8": 0.06, "C11": -0.08, "C13": -0.09, "C15": 0.04, "C18": 0.06, "O21": -0.83}, "work_function_eV": {"clean": 5.43, "with_it": 4.12}, "d_band_centre_of_the_bonded_atoms_when_clean_eV": -1.77, "largest_move_of_a_slab_atom_Å": 0.24, "wavenumbers_cm-1": "1391i 86 90 118 171 188 216 248 270 323 329 336 364 383 434 475 525 557 637 670 708 753 792 807 822 826 864 926 956 980 994 1012 1044 1070 1135 1148 1188 1196 1208 1243 1263 1291 1310 1335 1348 1356 1362 1388 1400 1410 1433 1441 2594 2653 2859 2872 2885 2886 2921 2945 2949 2967 2968", "structure_Å": "C1 0.00 0.00 2.28; H2 -1.07 -0.22 2.36; C3 0.25 1.38 1.99; H4 -0.70 1.99 2.00; C5 1.42 2.23 2.32; H6 1.68 3.44 1.64; H7 1.03 3.03 2.98; C8 2.68 1.69 2.99; H9 2.43 1.35 4.01; H10 3.34 2.57 3.12; C11 3.52 0.62 2.31; H12 4.59 0.86 2.35; C13 3.24 -0.77 2.23; H14 4.15 -1.40 2.22; C15 2.08 -1.55 2.79; H16 2.48 -2.12 3.66; H17 1.80 -2.37 2.08; C18 0.80 -0.85 3.25; H19 0.13 -1.66 3.59; H20 1.02 -0.25 4.15; O21 1.75 4.87 1.54; Rh(s) 0.37 0.09 0.17; Rh(s) 1.77 2.42 0.08; Rh(s) 3.13 0.09 0.24; Rh(s) 0.39 4.82 0.05; Rh(s) 3.10 4.79 0.08"}}, "run_times": ["a search for a fragment's poses with the learned potential PET-MAD (84 atoms): 543 s on 16 vCPUs (AMD EPYC).", "a search for a step's saddles with the learned potential PET-MAD (85 atoms): 2,004 s on 16 vCPUs (AMD EPYC).", "rev-vdW-DF2 search for a saddle and its ends in our DFT code, with the learned potential PET-MAD choosing the steps, 2 runs (85 atoms): 444 to 936 s each on 16 vCPUs (AMD EPYC).", "rev-vdW-DF2 relaxation of a slab in our DFT code (64 atoms): 27 s on 16 vCPUs (AMD EPYC).", "rev-vdW-DF2 single point on a slab in our DFT code, with a search for lower electronic states, 3 runs (64 to 85 atoms): 18 to 250 s each on 16 vCPUs (AMD EPYC).", "r²SCAN+rVV10 single point on a slab in our DFT code, with a search for lower electronic states, 2 runs (64 to 85 atoms): 101 to 184 s each on 16 vCPUs (AMD EPYC).", "optB88-vdW single point on a slab in our DFT code, with a search for lower electronic states, 2 runs (64 to 85 atoms): 40 to 56 s each on 16 vCPUs (AMD EPYC).", "RPBE single point on a slab in our DFT code, with a search for lower electronic states, 2 runs (64 to 85 atoms): 29 to 153 s each on 16 vCPUs (AMD EPYC, Intel Xeon).", "searches for saddles and their ends with a learned potential, and not DFT (85 atoms): 15 s on one shared H100.", "rev-vdW-DF2 force constants of an adsorbate by finite differences in our DFT code, 4 runs (85 atoms): 445 to 727 s each on 16 vCPUs (AMD EPYC, Intel Xeon)."]}